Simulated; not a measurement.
{"formula": "K2ThBr4Cl2", "space_group": "C2/m", "property": "relaxed structure and formation energy", "method": {"name": "r²SCAN+rVV10", "program": "our DFT code"}, "notes": ["The values with spin–orbit coupling rest on a further run, with no atom moved. All the others leave it out. In our tests on ThN and ThTe, the coupling raised the formation energy by 0.01 eV per atom in our DFT code, but by 0.06 and 0.03 in VASP.", "The hull is built from a list of measured and predicted phases of these elements, in the same method. Most of those were relaxed by a learned potential and then loosely by DFT, which in a few left the potential's cell as it was.", "In our tests the cohesive energies of Th to Cm missed by up to 1 eV per atom.", "The formation energy is relative to bcc K, fcc Th, solid Br₂ and Cl₂ molecules.", "Our list of phases has no other structure of this formula, so none was compared.", "Thorium has no stable isotope, so this crystal is radioactive.", "The gap of a halide in r²SCAN+rVV10 is typically 25 to 35% too narrow, by our tests."], "values": {"formation_energy_eV_per_atom": -2.133, "energy_above_hull_meV_per_atom": 37, "cohesive_energy_eV_per_atom": 3.99, "band_gap_eV": 4.57, "gap_is_direct": true, "least_direct_gap_eV": 4.57, "density_g_per_cm3": 3.79, "volume_Å3_per_atom": 34.1, "magnetic_order": "none", "formation_energy_with_spin_orbit_eV_per_atom": -2.132, "band_gap_with_spin_orbit_eV": 4.49, "least_direct_gap_with_spin_orbit_eV": 4.49, "dimensions_of_bonding": 3, "is_polar": false, "nearest_neighbours_Å": {"Th–Cl": 2.67, "Th–Br": 2.84, "K–Cl": 3.11}, "neighbours": {"K": "3 Cl (1 at 3.11 and 2 at 3.92 Å) and 6 Br (2 at 3.39, 2 at 3.41 and 2 at 4.09 Å) [2 more Br at 4.22 Å]", "Th": "2 Cl at 2.67 Å and 4 Br at 2.84 Å [ThCl₂Br₄ octahedron]", "Br": "1 Th at 2.84 Å and 3 K (1 at 3.39, 1 at 3.41 and 1 at 4.09 Å)", "Cl": "1 Th at 2.67 Å and 3 K (1 at 3.11 and 2 at 3.92 Å)"}, "lowest_mixture_of_other_formulas": [{"formula": "K2ThBr6", "space_group": "P2_1/c", "share_of_atoms": 0.667, "formation_energy_eV_per_atom": -1.998, "structure_is_from": "Alexandria"}, {"formula": "K2ThCl6", "space_group": "P3", "share_of_atoms": 0.333, "formation_energy_eV_per_atom": -2.512, "structure_is_from": "our own calculations"}], "energy_above_that_mixture_meV_per_atom": 37}, "structure": {"cell": {"a": 12.831, "b": 7.67, "c": 7.713, "beta": 126.03}, "sites": [["K", "4i", 0.2432, 0, 0.7407], ["Th", "2a", 0, 0, 0], ["Br", "8j", 0.0513, 0.2577, 0.3053], ["Cl", "4i", 0.2473, 0, 0.1477]], "relaxed_in": "r²SCAN+rVV10", "before_relaxation": {"source": "a calculated one, made by putting other elements into a structure from the Materials Project or the Crystallography Open Database and relaxing it with the learned potential PET-OMat", "space_group": "C2/m", "cell": {"a": 13.699, "b": 8.068, "c": 7.969, "beta": 124.73}, "sites": [["K", "4i", 0.2423, 0, 0.7205], ["Th", "2a", 0, 0, 0], ["Br", "8j", 0.0636, 0.2487, 0.302], ["Cl", "4i", 0.222, 0, 0.0964]]}}, "notes_on_the_results": {"notes": ["DFT reaches this structure both by itself and after a learned potential has taken the relaxation's first steps. No distortion of lower symmetry was looked for, except any that an order of spins or orbitals brings, so the crystal may be unstable against one.", "No moments survive from a start with parallel spins.", "The band gap is direct, at Γ."], "on_the_method": {"known_error": "On compounds with a large volume per atom in our tests, it missed measured formation enthalpies by 0.06 eV per atom and volumes by 1.7% on average. Its competing phases and elements may have used any of our builds. Put on one zero, their energies agreed within 0.13 meV per atom in nine of ten, but about one magnetic run in fifty ended in another state."}}, "run_times": {"relaxation_and_ground_state": ["The learned potential PET-MAD, first guess at the structure, which DFT may not use (9 atoms): 17 s on 4 vCPUs (AMD EPYC).", "Our DFT code, r²SCAN+rVV10 single point, 4 runs (9 atoms): from 9 s (24 k-points) to 23 s (3×3×3 k-mesh, spin-polarised) on 4 vCPUs (Intel Xeon), summing to 68 s.", "Our DFT code, r²SCAN+rVV10 relaxation, 3 runs (9 atoms): from 19 s (24 k-points, 2 steps) to 30 s (3×3×3 k-mesh, 7 steps) on 4 vCPUs (Intel Xeon), summing to 70 s.", "Our DFT code, r²SCAN+rVV10 single point with band energies (9 atoms, 3×3×3 k-mesh, bands at 78 k-points): 4 s on 16 vCPUs (AMD EPYC).", "Our DFT code, r²SCAN+rVV10 single point with band energies (9 atoms, 3×3×3 k-mesh, bands at 6 k-points): 12 s on 4 vCPUs (Intel Xeon).", "Our DFT code, r²SCAN+rVV10+SOC single point with band energies (9 atoms, 24 k-points, bands at 11 k-points): 5 s on 16 vCPUs (AMD EPYC).", "Together these used 14 vCPU-minutes."]}}